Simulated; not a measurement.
{"formula": "Cs2WO4", "space_group": "C2/m", "property": "orbital make-up of the electronic states", "method": {"name": "r²SCAN, with Löwdin's projections of the states", "program": "our DFT code", "known_error": "In our tests on 61 crystals, our DFT code and VASP agreed within 0.05 eV on a centre and 1 point on a share nine times in ten, but another choice of orbitals often changes a share by 10 to 60% of itself, and typically moves a centre by 0.1 eV, or by 0.3 for an early metal's d and 0.7 for a metal's p."}, "notes": ["Our DFT code projects the states on free atoms' orbitals, made orthogonal by Löwdin's method, and our own script averages over energy, so counts and shares are approximate.", "A shell's centre is the mean energy of the middle 80% of its filled states, over all its element's atoms, and its marks are the means around their 10% and 90% points. Its count includes its share of the bonds, so a formally empty shell has one too.", "What a shell has below the lowest energy that is counted, as in the 2s bands of N, O and F, is left out, so its count can be short.", "Energies are from the valence-band top, and states are counted down to −12 eV, or −17 for Cs 5p. A shell may have gaps between its marks, so its centre is a mean and needn't be a level. Weight in a distant band can pull a mark far out, and the centre too.", "The shares of the highest filled and the lowest empty state are means over any states that are degenerate with them. Those within 0.3 eV can differ, since a flatter band nearby can outweigh that state.", "The empty d shell of Cs isn't projected on, so the other atoms' shares take in part of that weight.", "These states are calculated without spin–orbit coupling, which would split Cs 5p and W 5d.", "The remaining notes are on the crystal's structure and ground state.", "In a wide-gap oxide of Ti, V, Nb, Ta, Mo or W, the gap in r²SCAN is typically 0 to 15% below the measured edge of absorption, by our tests."], "caution": "Some of these results are doubtful; see the notes after them.", "structure": {"cell": {"a": 13.524, "b": 6.516, "c": 8.245, "beta": 115.69}, "sites": [["Cs", "4i", 0.0118, 0, 0.242], ["Cs", "4i", 0.3415, 0, 0.2589], ["W", "4i", 0.3294, 0, 0.7819], ["O", "4i", 0.1862, 0, 0.6342], ["O", "4i", 0.4102, 0, 0.6589], ["O", "8j", 0.1411, 0.2761, 0.081]], "relaxed_in": "r²SCAN", "starting_structure": "a calculated one from the Materials Project"}, "values": {"filled_shells": {"Cs 5p": {"electrons_per_atom": 5.9, "centre_eV": -5.92, "lower_mark_eV": -6.3, "upper_mark_eV": -5.0}, "W 5d": {"electrons_per_atom": 3.2, "centre_eV": -2.76, "lower_mark_eV": -3.3, "upper_mark_eV": -2.6}, "O 2p": {"electrons_per_atom": 4.9, "centre_eV": -1.29, "lower_mark_eV": -2.9, "upper_mark_eV": -0.1}}, "shares_within_0.3_eV_of_the_valence_band_top_percent": {"O 2p": 97, "the rest": 3}, "shares_within_0.3_eV_of_the_conduction_band_bottom_percent": {"W 5d": 19, "O 2p": 11, "the rest": 70}, "shares_of_the_highest_filled_state_percent": {"O 2p": 99, "the rest": 1}, "shares_of_the_lowest_empty_state_percent": {"O 2p": 1, "W 5d": 1, "the rest": 99}}, "ground_state": {"method": "r²SCAN", "program": "our DFT code", "energy_above_hull_meV_per_atom": 0, "magnetic_order": "none"}, "notes_on_the_results": {"notes": ["The highest energy at which Cs 5p holds most of the states is −5.48 eV, and the next band begins 2.35 eV above that.", "The rest of the states lies in shells that aren't named, such as most elements' outer s, or in no orbital, as between the atoms. At the conduction-band bottom it is so large that the named shells are a poor description. Most metals' empty p shells aren't projected on, so their neighbours' counts and shares take in part of that weight."]}, "run_times": {"this_property": ["Our DFT code, r²SCAN single point with density of states (14 atoms, 100 k-points, 800-point k-mesh for the density of states): 27 s on 16 vCPUs (AMD EPYC)."]}}